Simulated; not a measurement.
{"step": "cyclo[CCHCHCHCH]* → CHCHCHCHC*", "face": "Pt(111)", "about": "Part of a network of reactions for the thermal atomic layer deposition of Pt on itself. The slab was cut from the crystal at rev-vdW-DF2's lattice (a = 3.954 Å), and is 6.8 Å thick, with its lowest 50% of atoms held. In rev-vdW-DF2's tests of this slab with Cl, CO and an adatom, a finer k-mesh than the energies' moved an energy of adsorption by up to 0.02 eV (1.5%), a wider cell (where the site was the same) by 0.03 eV (1.7%), and more held layers by 0.04 eV (2.7%), where the percentages are of those energies' mean size.", "method": "Plane-wave PAW DFT in our DFT code. rev-vdW-DF2 made the structures and vibrations, from starts that learned potentials proposed, and r²SCAN+rVV10, optB88-vdW and RPBE are single points on those structures. optB88-vdW is close kin to rev-vdW-DF2, so their agreement shows little, and RPBE has no dispersion, so it binds large fragments too weakly. A star marks what is adsorbed. Each fragment is alone in its cell on a clean face, where a film that grows is crowded and rough. Energies are electronic, with no zero-point energy unless they say so. The slab is Pt76, with its lowest 38 atoms held, in a cell of 1.29 nm² by 25 Å, with a dipole correction. Its k-mesh is 2×2 shifted for structures and 3×3 shifted for energies, which are extrapolated from a Gaussian smearing of 0.2 eV. Each energy had a search for lower electronic states. rev-vdW-DF2's also tested for a magnet, and the other methods have spin only where it found one. Wavenumbers are with the slab held still, so by the reduced mass the stretch of a bond to one of its atoms is too low, by up to about half where that atom is much the lighter. Reactants and products are each at their lowest found, and apart, from runs that aren't among those timed here. Atoms count as bonded within 1.22 times the sum of their covalent radii plus 0.1 Å, and hollows of different stacking aren't told apart.", "search": "The learned potential PET-MAD began 18 scans and 40 guesses with the bonds half made, and refined the lowest, which it also tried at 24 other places. Another learned potential climbed from 32 copies of the lowest tops. DFT tried 4 of the lowest paths, and a lower one may exist. Moves between sites and conformers are taken to be faster than the step. One calculator jumped between all these structures, which is the likely cause of any warning on its trajectory's energy.", "known_errors": ["Against 15 barriers of small molecules on Ru, Rh, Ir and NiAl, derived from measurements (three are those of functionals that match molecular beams, one of them RPBE), the mean absolute error was 0.41 eV (46% of the mean size) in rev-vdW-DF2, 0.50 (55%) in r²SCAN+rVV10, 0.35 (39%) in optB88-vdW and 0.16 (18%) in RPBE. On average rev-vdW-DF2 put the 7 from the gas 0.56 eV (77%) too low, the 5 splittings on the surface 0.29 eV (31%) too low and the 3 recombinations 0.28 eV (22%) too high. In rev-vdW-DF2, 29 differences between them of over 0.2 eV (0.87 on average) were 58% off, and 86% had the right sign. So rev-vdW-DF2 missed our pass mark (0.2 eV and 25%, with differences under 50% off and 85% right in sign). RPBE met it. Trends between faces are barely tested. No measured case had a halogen, a precursor or a large ligand, or was on Mo or a silicide.", "A random 162 steps were searched again on PET-MAD alone, about three times as hard and from another seed. In rev-vdW-DF2 its top was over 0.1 eV lower (about 14% of a typical barrier) in 24, and that much higher in 11. Only 10 of the lower ones were converged saddles that lead to the products, and those were at most 0.5 eV lower.", "As a test of the program alone, VASP made r²SCAN+rVV10 single points on the same structures for 1099 steps of smaller fragments without spin. Its barriers differed from our DFT code's by a mean 0.004 eV (0.6% of their mean size), and by at most 0.03."], "outcome": "The top is a saddle that was converged on DFT's forces, with a negative curvature along its mode. DFT relaxations from its two sides gave the structures before and after it. Those could stop at 0.05 eV/Å, so either may be a shelf and no true minimum.", "top_above_the_reactants_eV": {"rev-vdW-DF2": 1.26, "r²SCAN+rVV10": 1.33, "optB88-vdW": 1.23, "RPBE": 1.21, "range": "0.12 eV, 10% of their mean size (0.10 eV without RPBE)"}, "reaction_energy_eV": {"rev-vdW-DF2": -0.52, "r²SCAN+rVV10": -0.66, "optB88-vdW": -0.46, "RPBE": -0.45, "range": "0.21 eV, 40% of their mean size (0.20 eV without RPBE)", "signs": "agree"}, "rates": {"about": "By transition-state theory, at kT/h over the highest in free energy of the top and the two sides, with no tunnelling, diffusion or count of equivalent paths. Where two fragments meet, a constant is per site, and is to be multiplied by both coverages. The adsorbate's atoms vibrate harmonically on a rigid slab, with imaginary modes and those under 50 cm⁻¹ raised to that, which understates the entropy of what is loosely bound.", "°C": [200, 300, 400], "forward": {"rev-vdW-DF2_zero_point_change_to_the_top_eV": -0.07, "rev-vdW-DF2_prefactor_over_the_top_at_300_°C_per_s": "1.4e+13", "log10_rate_constant_per_s": {"rev-vdW-DF2": [0.5, 2.8, 4.4], "r²SCAN+rVV10": [-0.3, 2.1, 3.8], "optB88-vdW": [0.7, 3.0, 4.5], "RPBE": [1.0, 3.2, 4.7], "range": [1.3, 1.1, 0.9], "range_without_RPBE": [1.0, 0.9, 0.7]}}, "backward": {"rev-vdW-DF2_zero_point_change_to_the_top_eV": -0.05, "rev-vdW-DF2_prefactor_over_the_top_at_300_°C_per_s": "1.9e+13", "log10_rate_constant_per_s": {"rev-vdW-DF2": [-5.1, -1.8, 0.5], "r²SCAN+rVV10": [-7.4, -3.8, -1.2], "optB88-vdW": [-4.3, -1.1, 1.1], "RPBE": [-4.0, -0.9, 1.3], "range": [3.4, 2.9, 2.5], "range_without_RPBE": [3.1, 2.7, 2.3]}}}, "in_rev-vdW-DF2": {"apart": {"cyclo[CCHCHCHCH]*": "C to 2 Pt; C to 1 Pt (×4)", "CHCHCHCHC*": "C to 3 Pt; C to 1 Pt (×3); C to 2 Pt"}, "along_the_path": {"before": {"eV_against_the_top_on_the_structures_mesh": -1.24, "parting_C1–C2_Å": 1.46, "bonded": "C to 2 Pt; C to 1 Pt (×4)"}, "top": {"eV_against_the_top_on_the_structures_mesh": 0.0, "parting_C1–C2_Å": 2.04, "bonded": "C to 3 Pt; C to 1 Pt (×3)"}, "after": {"eV_against_the_top_on_the_structures_mesh": -1.76, "parting_C1–C2_Å": 2.96, "bonded": "C to 3 Pt; C to 2 Pt; C to 1 Pt (×3)"}}, "at_the_top": {"bonds_to_the_slab_Å": {"C1–Pt(s)": [1.99, 2.08, 2.35], "C2–Pt(s)": [2.06], "C6–Pt(s)": [2.19], "C8–Pt(s)": [2.07]}, "own_bonds_Å": {"C2–H3": 1.09, "C2–C4": 1.38, "C4–H5": 1.09, "C4–C6": 1.46, "C6–H7": 1.09, "C1–C8": 1.45, "C6–C8": 1.51, "C8–H9": 1.1}, "bader_charge_e": -0.09, "bader_charges_e": {"C1": -0.21, "C2": -0.11, "H3": 0.09, "C4": -0.0, "H5": 0.07, "C6": -0.04, "H7": 0.06, "C8": -0.03, "H9": 0.08}, "work_function_eV": {"clean": 5.95, "with_it": 5.11}, "d_band_centre_of_the_bonded_atoms_when_clean_eV": -2.18, "largest_move_of_a_slab_atom_Å": 0.25, "wavenumbers_cm-1": "495i 135 179 235 311 374 445 503 584 634 711 756 831 851 911 943 998 1049 1086 1193 1208 1301 1401 3014 3049 3064 3089", "structure_Å": "C1 0.00 0.00 1.33; C2 -1.11 1.53 2.10; H3 -2.11 1.45 2.52; C4 -0.09 2.29 2.62; H5 -0.25 3.04 3.41; C6 1.26 1.93 2.18; H7 2.09 2.31 2.78; C8 1.26 0.45 1.89; H9 1.83 -0.20 2.57; Pt(s) -0.55 -1.57 0.24; Pt(s) -0.99 1.31 0.06; Pt(s) 1.89 0.11 -0.06; Pt(s) 1.42 2.87 0.21"}}, "run_times": ["a search for a fragment's poses with the learned potential PET-MAD (85 atoms): 587 s on 16 vCPUs (AMD EPYC).", "a search for a step's saddles with the learned potential PET-MAD (85 atoms): 1,657 s on 16 vCPUs (Intel Xeon).", "rev-vdW-DF2 search for a saddle and its ends in our DFT code, with the learned potential PET-MAD choosing the steps, 2 runs (85 atoms): 1,078 to 1,095 s each on 16 vCPUs (AMD EPYC).", "rev-vdW-DF2 relaxation of a slab in our DFT code (76 atoms): 85 s on 16 vCPUs (Intel Xeon).", "rev-vdW-DF2 single point on a slab in our DFT code, with a search for lower electronic states, 3 runs (76 to 85 atoms): 26 to 907 s each on 16 vCPUs (AMD EPYC, Intel Xeon).", "r²SCAN+rVV10 single point on a slab in our DFT code, with a search for lower electronic states, 2 runs (76 to 85 atoms): 201 to 227 s each on 16 vCPUs (AMD EPYC).", "optB88-vdW single point on a slab in our DFT code, with a search for lower electronic states, 2 runs (76 to 85 atoms): 106 to 233 s each on 16 vCPUs (AMD EPYC, Intel Xeon).", "RPBE single point on a slab in our DFT code, with a search for lower electronic states, 2 runs (76 to 85 atoms): 88 to 194 s each on 16 vCPUs (Intel Xeon).", "searches for saddles and their ends with a learned potential, and not DFT (85 atoms): 15 s on one shared H100.", "rev-vdW-DF2 force constants of an adsorbate by finite differences in our DFT code, 2 runs (85 atoms): 696 to 1,186 s each on 16 vCPUs (AMD EPYC, Intel Xeon)."]}